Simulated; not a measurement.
{"formula": "ScMg2In", "space_group": "Cmcm", "property": "optical response and colour of a metal", "method": {"name": "r²SCAN", "program": "dft", "known_error": "In our tests on 21 metals, its reflectance near 633 nm missed the measured one by 4 percentage points in the median, but by 19 to 28 in copper, TiN and AuAl₂, and in an earlier test by 38 in VN."}, "notes": ["The spectrum is that of independent particles, without local fields or spin–orbit coupling. The free electrons' damping isn't calculated, but taken as 0.1 eV. The transitions between bands are smeared by 0.1 eV, and their lifetimes, which would smooth peaks and dips, are left out.", "A reflectance is a flat surface's at normal incidence, and the colour is that of its mirror reflection in daylight. They and ε are means over polarisations. The film is free-standing and has that mean ε, and the sunlight is AM1.5G. The sphere is far smaller than the wavelength, and a value for a range is a mean over photon energy.", "The lowest plasmon is taken as the first energy at which ε₁ rises through zero with an ε₂ under 2, or under 5 if that zero is sharp. The strongest peak of energy loss can lie far higher. Over 8 eV ε₁ often grazes zero, so the plasmon can be many eV wide, and another zero could have counted. Its energy hasn't been tested against measurement."], "values": {"unscreened_plasma_energy_of_free_electrons_eV": 3.71, "least_unscreened_plasma_energy_over_polarisations_eV": 3.33, "polarisation_of_plasmon_and_onset": "along a", "lowest_plasmon_eV": 12.22, "interband_onset_eV": null, "reflectance_percent": {"450 nm": 52, "550 nm": 58, "633 nm": 61, "650 nm": 62}, "permittivity_at_633_nm": {"ε1": -5.9, "ε2": 23}, "interband_ε2": {"0.5 eV": 35, "0.75 eV": 31, "1 eV": 28, "1.25 eV": 28, "1.5 eV": 32, "2 eV": 22, "3 eV": 12, "5 eV": 5.9}, "plasmonic_quality_−ε1/ε2_at_633_nm": 0.26, "colour_CIELAB": {"L*": 80, "a*": 0, "b*": 5, "C*": 5}, "sunlight_absorbed_by_an_opaque_piece_percent": 42, "daylight_through_a_10_nm_film_percent": 24, "width_of_hyperbolic_range_eV": 0.0, "absorption_of_a_small_sphere_in_water_um2_per_um3": {"400 to 700 nm": 17, "700 to 1350 nm": 4.4}, "mean_interband_ε2_from_800_to_2500_nm": 30}, "structure": {"cell": {"a": 6.203, "b": 11.31, "c": 4.985}, "sites": [["Sc", "4c", 0, 0.1765, 0.25], ["Mg", "8g", 0.2464, 0.9239, 0.25], ["In", "4c", 0, 0.6689, 0.25]], "relaxed_in": "r²SCAN", "starting_structure": "a calculated one from the Open Quantum Materials Database"}, "ground_state": {"method": "r²SCAN", "program": "dft", "energy_above_hull_meV_per_atom": 8, "magnetic_order": "none"}, "notes_on_the_results": {"notes": ["The free electrons' plasma energy is 3.71 eV (4.2 along a, 3.3 along b and 3.6 along c). The plasmon is given for light polarised along a, where the crystal conducts best. That polarisation's ε₁ first rises through zero at 3.48 eV, but with an ε₂ of 9.7 that is too damped to count as a plasmon. The lowest zero that is sharp, or has little loss, is the plasmon at 12.22 eV.", "Up to 8 eV, the mean ε₂ of the transitions between bands has a local peak of 16 at 3.8 eV. For light polarised along a, the ε₂ of the transitions between bands is already over 1 at 0.3 eV, the lowest energy that is looked at, so no onset is given. A clear window, in which it stays under 1 just above the plasmon, is looked for only where the plasmon lies under 5 eV.", "At 633 nm, depending on the polarisation, it reflects 57% along a, 62% along b and 64% along c, a contrast of 6 points by the unrounded values.", "Between 0.5 and 5 eV, a small sphere of it in water absorbs with its most prominent peak at 3.48 eV, where its cross-section for each volume is 30 μm² per μm³ and ε is 0.06 + 9.7i for the polarisation that absorbs most. By 5 eV that cross-section has risen further, to 61. The sphere's plasmon needs ε₁ near −3.5 and a small ε₂.", "From 0.61 eV to 1.83 eV, ε₁ is negative for one polarisation and positive for another, and that is the widest of several such stretches. But to count as hyperbolic it has to be larger in size than ε₂ in both, and no such range is 0.05 eV wide. Within that stretch it comes nearest at 0.80 eV, where ε is −13 + 37i along a, 11 + 31i along b and −4.1 + 29i along c.", "The remaining notes are on the crystal's structure and ground state.", "The crystal lies 8 meV per atom above another structure of this formula, one from Alexandria in space group P4/mmm."]}, "run_times": {"this_property": ["r²SCAN single point with independent-particle optics (8 atoms, 360 k-points, 180-point k-mesh for the optics, 106 bands, k·p interpolation between the k-points): 60 s on 4 vCPUs (AMD EPYC)."]}}